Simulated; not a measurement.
{"formula": "KHoBeF6", "space_group": "P2_1/m", "property": "refractive index and optical absorption", "method": {"name": "r²SCAN by independent particles, moved to HSE06's gap, without excitons, local fields, phonons or spin–orbit coupling", "program": "our DFT code"}, "notes": ["The 4f electrons of Ho are held in the core, so every transition from or to them is missing, and the real crystal can absorb light below these onsets.", "The onsets rest on HSE06's gap, which is too narrow in such halides, and leave out excitons, which lower a real edge and so take back part of that error. In our tests on five, that gap lay from 1.5 eV under the measured edge of absorption to 0.3 above it.", "The remaining notes are on the crystal's structure and ground state.", "Ho is calculated as trivalent, with its 4f electrons held in the core, so their moment and levels are left out. Its PAW file is pslibrary's, regenerated with an added f projector that was set by agreement with VASP.", "The gap in r²SCAN is usually too narrow, but the 4f levels that are left out, above all Pr's and Tb's, can really lie inside a wide gap, and make the real one narrower still."], "structure": {"cell": {"a": 6.29, "b": 5.781, "c": 6.936, "beta": 112.89}, "sites": [["K", "2e", 0.0701, 0.25, 0.2078], ["Ho", "2e", 0.3867, 0.25, 0.8212], ["Be", "2e", 0.7668, 0.25, 0.5357], ["F", "2e", 0.5509, 0.25, 0.5856], ["F", "2e", 0.9878, 0.25, 0.7413], ["F", "4f", 0.2291, 0.5351, 0.5964], ["F", "4f", 0.3202, 0.5019, 0.0377]], "relaxed_in": "r²SCAN", "starting_structure": "a calculated one from the Materials Project"}, "values": {"refractive_index_at_long_wavelengths": 1.44, "electronic_permittivity": 2.09, "refractive_index_at_589_nm": 1.45, "refractive_index_at_589_nm_by_polarisation": {"at 55° from a": 1.44, "at 32° from c": 1.45, "along b": 1.46}, "birefringence_at_long_wavelengths": 0.013, "birefringence_at_589_nm": 0.013, "abbe_number": 120, "onset_of_direct_absorption_at_1_per_μm_eV": 10.1, "onset_above_band_gap_eV": 0.24, "onset_of_direct_absorption_at_10_per_μm_eV": 10.87, "direct_absorption_at_589_nm_per_μm": 0, "efficiency_of_an_ideal_solar_cell_0.5_μm_thick_by_direct_absorption_percent": 0.0}, "ground_state": {"method": "r²SCAN", "program": "our DFT code", "energy_above_hull_meV_per_atom": 0, "magnetic_order_without_4f_moments": "none"}, "notes_on_the_results": {"notes": ["Every transition is moved up by 1.43 eV, which makes the least direct gap 10.00 eV, as in HSE06. The band gap in HSE06 is 9.86 eV, and without phonons nothing is absorbed between the two.", "The transition across r²SCAN's least direct gap, at Γ, is forbidden or nearly so: its Kane energy 2|p|²/m is under 0.01 eV. The first transition at that point whose mean Kane energy is 1 eV or more lies 0.08 eV higher.", "Some polarisation reaches 1 per μm at 10.06 eV, and at 10.26 eV all of them do, a spread of 0.20 eV. The first polarisation lies at 7° from a and the last nearly perpendicular to the ab plane, 89° apart.", "Up to 17 eV, the mean ε₂, smoothed, has a peak of 3.2 at 13.6 eV."], "on_the_method": {"known_error": "We have no test with 4f electrons held in the core, and in our tests on 54 other crystals with direct gaps over 1.2 eV, it missed the refractive index measured below the gap by 3% on average."}}, "run_times": {"this_property": ["Our DFT code, HSE06 single point with band energies (18 atoms, 24 k-points, bands at 4 k-points): 68 s on 16 vCPUs (Intel Xeon).", "Our DFT code, r²SCAN single point with independent-particle optics, 2 runs (18 atoms, 72 k-points): 23 s (1 k-point for the optics, 55 empty bands) and 2.8 min (76 empty bands) on 4 vCPUs (AMD EPYC).", "Together these used 31 vCPU-minutes."]}}